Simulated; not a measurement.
{"formula": "Li5Mn3Cr2O10", "space_group": "P-1", "property": "relaxed structure and formation energy", "method": {"name": "r²SCAN+U (U = 1.7 eV on Mn and 1 eV on Cr)", "program": "dft", "known_error": "On oxides and halides with a U in our tests, it missed measured formation enthalpies by 0.03 eV per atom and volumes by 1% on average. Its competing phases and elements may have used any of our builds. Put on one zero, their energies agreed within 0.13 meV per atom in nine of ten, but about one magnetic run in fifty ended in another state."}, "notes": ["A learned potential took the relaxation's first steps, and DFT finished it. No distortion of lower symmetry was looked for, except any that an order of spins or orbitals brings, so the crystal may be unstable against one.", "The hull is built from a list of measured and predicted phases of these elements, in the same method. Most of those were relaxed by a learned potential and then loosely by DFT, which in a few left the potential's cell as it was.", "The energies of the metals with a U, and of O₂, F₂ and Cl₂, each have a shift that is fitted to measured formation enthalpies.", "A label such as Li1 counts that element's sites, in the structure's order.", "The formation energy is relative to bcc Li, Mn's fitted energy, Cr's fitted energy and O₂'s fitted energy.", "Our list of phases has no other structure of this formula, so none was compared.", "The relaxed crystal is itself among the listed phases, one from the Materials Project.", "Its gap is called direct or indirect in the zone of the magnetic cell, which is twice as large as the crystal's primitive cell and folds its bands.", "In our tests on oxides, the gap in r²SCAN with a U missed measured ones by 0.5 eV on average, and was about as often too wide as too narrow.", "r²SCAN+U can choose the wrong magnetic order, or give one to a crystal that really has none."], "caution": "Some of these results are doubtful; see the notes after them.", "values": {"formation_energy_eV_per_atom": -2.229, "energy_above_hull_meV_per_atom": 42, "band_gap_eV": 1.41, "gap_is_direct": false, "least_direct_gap_eV": 1.47, "density_g_per_cm3": 4.31, "volume_Å3_per_atom": 8.93, "magnetic_order": "antiferromagnetic", "kind_of_order_is_decided_in_this_method": true, "net_moment_μB_per_formula_unit": 0.0, "dimensions_of_bonding": 3, "is_polar": false, "nearest_neighbours_Å": {"Mn–O": 1.88, "Cr–O": 1.94, "Li–O": 1.98}, "neighbours": {"Li1": "6 O (2 at 2.06, 2 at 2.12 and 2 at 2.14 Å) [LiO₆ octahedron, angles 84 to 96°]", "Li2": "6 O at 1.98 to 2.38 Å [LiO₆ octahedron, uneven bonds, angles 81 to 104°]", "Li3": "6 O at 2.06 to 2.36 Å [LiO₆ octahedron, uneven bonds, angles 82 to 99°]", "Mn1 and Mn2": "6 O at 1.88 to 2.21 Å [MnO₆ octahedron, uneven bonds, angles 83 to 97°]", "Cr": "6 O at 1.94 to 2.06 Å [CrO₆ octahedron, angles 82 to 95°]", "O1": "2 Mn at 1.94 and 1.97 Å, 1 Cr at 2.06 Å and 3 Li (1 at 2.12, 1 at 2.18 and 1 at 2.36 Å)", "O2": "2 Cr at 1.94 and 1.96 Å and 4 Li at 1.98 to 2.14 Å", "O3": "3 Mn (1 at 1.97, 1 at 2.01 and 1 at 2.21 Å), 1 Cr at 2.05 Å and 2 Li at 2.16 and 2.38 Å", "O4": "1 Mn at 1.88 Å, 1 Cr at 2.00 Å and 4 Li at 2.03 to 2.20 Å", "O5": "3 Mn (1 at 1.95, 1 at 2.17 and 1 at 2.21 Å), 1 Cr at 2.06 Å and 2 Li at 2.08 and 2.21 Å"}, "shortest_distances_of_other_pairs_Å": {"Li–Li": 2.58, "Cr–Cr": 2.8, "Li–Cr": 2.82, "Li–Mn": 2.87, "Mn–Cr": 2.9, "Mn–Mn": 2.93}, "lowest_mixture_of_other_formulas": [{"formula": "LiMnO2", "space_group": "P2_1/c", "share_of_atoms": 0.6, "formation_energy_eV_per_atom": -2.177, "structure_is_by_analogy": true}, {"formula": "LiCrO2", "space_group": "R-3m", "share_of_atoms": 0.4, "formation_energy_eV_per_atom": -2.41, "structure_is_from": "the Materials Project"}], "energy_above_that_mixture_meV_per_atom": 42}, "structure": {"cell": {"a": 5.127, "b": 5.135, "c": 7.636, "alpha": 104.16, "beta": 108.24, "gamma": 99.49}, "sites": [["Li", "1a", 0, 0, 0], ["Li", "2i", 0.2253, 0.1085, 0.7244], ["Li", "2i", 0.425, 0.7059, 0.9192], ["Mn", "1g", 0, 0.5, 0.5], ["Mn", "2i", 0.3926, 0.1938, 0.395], ["Cr", "2i", 0.1927, 0.601, 0.1926], ["O", "2i", 0.029, 0.2698, 0.2677], ["O", "2i", 0.1857, 0.3667, 0.9492], ["O", "2i", 0.2132, 0.8235, 0.4605], ["O", "2i", 0.3832, 0.9507, 0.1631], ["O", "2i", 0.4148, 0.4269, 0.645]], "relaxed_in": "r²SCAN+U (U = 1.7 eV on Mn and 1 eV on Cr)", "before_relaxation": {"source": "a calculated one from the Alexandria database", "space_group": "P-1", "cell": {"a": 5.205, "b": 5.217, "c": 7.794, "alpha": 103.62, "beta": 108.2, "gamma": 99.63}, "sites": [["Li", "1a", 0, 0, 0], ["Li", "2i", 0.2214, 0.1083, 0.7236], ["Li", "2i", 0.4248, 0.7059, 0.9187], ["Mn", "1g", 0, 0.5, 0.5], ["Mn", "2i", 0.3947, 0.1954, 0.3955], ["Cr", "2i", 0.1975, 0.6014, 0.1933], ["O", "2i", 0.0313, 0.2702, 0.2702], ["O", "2i", 0.1835, 0.3676, 0.9497], ["O", "2i", 0.2143, 0.8232, 0.4585], ["O", "2i", 0.3855, 0.9529, 0.165], ["O", "2i", 0.4117, 0.426, 0.6439]]}}, "notes_on_the_results": {"notes": ["Through its 6 O, Li1 shares edges with 6 Li, 2 Mn and 4 Cr, and corners with 4 Li (Li–O–Li 169 to 171°) and 2 Mn. Through its 6 O, Li2 shares edges with 5 Li, 5 Mn and 2 Cr, and corners with 1 Li (Li–O–Li 169°), 2 Mn and 3 Cr. Through its 6 O, Li3 shares edges with 7 Li, 2 Mn and 3 Cr, and corners with 1 Li (Li–O–Li 171°), 3 Mn and 2 Cr. Through its 6 O, Mn1 shares edges with 6 Li, 4 Mn and 2 Cr, and corners with 2 Li, 2 Mn (Mn–O–Mn 172°) and 2 Cr. Through its 6 O, Mn2 shares edges with 5 Li, 4 Mn and 3 Cr, and corners with 5 Li and 1 Mn (Mn–O–Mn 172°). Through its 6 O, Cr shares edges with 7 Li, 4 Mn and 1 Cr, and corners with 5 Li and 1 Mn.", "The LiMnO₂ in the mixture lies 10 meV per atom below a measured form, which is in space group Pmmn (COD 4001898).", "Occupations of the d shells' natural orbitals, out of 1 for each spin, with U = 1 eV on Cr and 1.7 eV on Mn: Mn1, majority 1.00 × 2, 0.99, 0.98, 0.52 and minority 0.23, 0.14, 0.09, 0.07, 0.06; Mn2, majority 1.00 × 3, 0.97, 0.47 and minority 0.26, 0.16, 0.10, 0.08, 0.06; Cr, majority 0.99, 0.98 × 2, 0.32, 0.30 and minority 0.24 × 2, 0.11, 0.10 × 2.", "The electrons with a U may settle in several states, and this is the lowest that a search found in this cell."]}, "run_times": {"relaxation_and_ground_state": ["The learned potential PET-OMat, first guess at the structure, which DFT may not use (20 atoms): 13 s on 4 vCPUs (Intel Xeon).", "r²SCAN+U single point, 49 runs (spin-polarised): from 6 s (20 atoms, 48 k-points, light settings) to 43 s (20 atoms, 240 k-points) on 16 vCPUs, summing to 13 min.", "r²SCAN+U search for the lowest filling of the orbitals, 2 runs (spin-polarised, light settings): 79 s (20 atoms, 18 k-points) and 82 s (40 atoms, 8 k-points) on 4 vCPUs (Intel Xeon).", "r²SCAN+U relaxation, 4 runs (spin-polarised, 7 steps): from 23 s (20 atoms, 60 k-points) to 62 s (40 atoms, 30 k-points) on 16 vCPUs (Intel Xeon), summing to 2.8 min.", "r²SCAN+U single point with band energies, 3 runs (40 atoms, 120 k-points, spin-polarised): from 1.8 min (bands at 112 k-points) to 2.3 min (bands at 126 k-points) on 16 vCPUs (Intel Xeon), summing to 6.1 min.", "Together these used 6.0 vCPU-hours."]}}